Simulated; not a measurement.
{"formula": "Sc2PdPtSb2", "space_group": "Pm", "property": "spin–orbit splittings at the band edges", "method": {"name": "r²SCAN with spin–orbit coupling", "program": "dft", "known_error": "In our tests on 11 semiconductors with no atom heavier than tellurium, r²SCAN's split-off energies were typically 5% under the measured ones (in Carrier and Wei, arXiv:cond-mat/0403409), while its gaps are usually too narrow, and its spin splittings have had only one test against measurement (Sakano et al., arXiv:1205.3005)."}, "notes": ["The bands, and so the gap, were made self-consistent with spin–orbit coupling, with no atom moved.", "Coordinates of k are in the reciprocal axes of the conventional cell.", "The remaining notes are on the crystal's structure and ground state.", "With spin–orbit coupling a gap in r²SCAN is usually too narrow, so it needn't be nearer the real one than the gap without."], "caution": "The crystal's structure or ground state is in some doubt; see the notes after the results.", "values": {"r²SCAN_gap_without_the_coupling_eV": 0.42, "r²SCAN_gap_with_the_coupling_eV": 0.31, "valence_top_at": "Γ", "conduction_bottom_at": "near k = (0.48, 0.5, −0.46)", "valence_spin_splitting_meV": 0, "conduction_spin_splitting_meV": 7, "conduction_spin_splitting_coefficient_α_eV_Å": 0.16}, "structure": {"cell": {"a": 7.774, "b": 4.488, "c": 14.884, "beta": 100.02}, "sites": [["Sc", "1a", 0, 0, 0], ["Sc", "1a", 0.2497, 0, 0.749], ["Sc", "1a", 0.4991, 0, 0.4991], ["Sc", "1a", 0.7493, 0, 0.2492], ["Sc", "1b", 0.001, 0.5, 0.5], ["Sc", "1b", 0.2508, 0.5, 0.2495], ["Sc", "1b", 0.5007, 0.5, 1], ["Sc", "1b", 0.7507, 0.5, 0.7496], ["Pd", "1a", 0.0627, 0, 0.1878], ["Pd", "1a", 0.5629, 0, 0.6871], ["Pd", "1a", 0.8131, 0, 0.4369], ["Pd", "1b", 0.5629, 0.5, 0.1873], ["Pt", "1a", 0.3118, 0, 0.9362], ["Pt", "1b", 0.0626, 0.5, 0.6877], ["Pt", "1b", 0.3118, 0.5, 0.4368], ["Pt", "1b", 0.8131, 0.5, 0.9364], ["Sb", "1a", 0.1239, 0, 0.3742], ["Sb", "1a", 0.3751, 0, 0.125], ["Sb", "1a", 0.6248, 0, 0.8742], ["Sb", "1a", 0.874, 0, 0.624], ["Sb", "1b", 0.1256, 0.5, 0.8748], ["Sb", "1b", 0.3763, 0.5, 0.6248], ["Sb", "1b", 0.6262, 0.5, 0.3745], ["Sb", "1b", 0.8755, 0.5, 0.1252]], "relaxed_in": "r²SCAN", "starting_structure": "a calculated one from the Open Quantum Materials Database"}, "ground_state": {"method": "r²SCAN", "program": "dft", "energy_above_hull_meV_per_atom": 2, "magnetic_order": "none"}, "notes_on_the_results": {"notes": ["Without the coupling, the valence edge at Γ has three levels within 2.3 meV. With it, the second pair of levels there lies 1.2 meV lower than the first, and the third 422 meV lower. The closest fit to one threefold level has a split-off energy of 421 meV. That doesn't count as a value, since without the coupling another level lies 663 meV lower, and the coupling here may be strong enough to mingle the two.", "Without the coupling, the conduction edge isn't a threefold level that lies clear of the other bands, so it gets no split-off energy.", "Spins at the valence edge: the band's two branches lie within 1 meV of each other. At Γ the level is fourfold, or nearly, so no one linear coefficient describes it.", "Spins at the conduction edge: the band's two branches lie 7.2 meV apart. The edge lies 0.022 Å⁻¹ from the zone-boundary point k = (0.5, 0.5, −0.5), where time reversal makes them meet, and 1.9 meV lower than the band there. Near that point they part by 2αk, with a linear coefficient α of 0.16 eV Å roughly across [3 0 1] and next to nothing along it. The spins turn the opposite way to k as k goes round the point, in Dresselhaus's pattern. Their component along any one axis makes up at most 50% of their squared length, with each direction of k weighted by its splitting squared. Rashba's pattern makes up 0% of the spins' squared length, with the same weights.", "The remaining notes are on the crystal's structure and ground state.", "The ground state's band edges weren't searched for again with spin–orbit coupling, so its gap with that may be too wide.", "Without spin–orbit coupling, a narrow gap in r²SCAN of a compound of Sb, Te, Hg or Tl can be too wide as well as too narrow."]}, "run_times": {"this_property": ["r²SCAN+SOC single point with band energies (24 atoms, 36 k-points, with a search for the band edges over many further k-points): 4.3 min on 16 vCPUs (AMD EPYC)."]}}